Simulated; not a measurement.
{"formula": "C14H7NaO8", "space_group": "P-1", "property": "one free layer's structure and bands, and the energy to peel it off the crystal", "method": {"name": "r²SCAN+rVV10, with HSE06 for the gap that is marked so", "program": "dft", "known_error": "In our tests its exfoliation energies lay within the wide scatter of measurements for three crystals and 35% under the one measurement for a fourth, the gaps of 11 monolayers were on average a fifth narrower than tunnelling spectra give on a substrate (which itself narrows them), and the ionisation energies of three dichalcogenides were within 0.15 eV of the usual values on a substrate, so that with the narrow gaps their affinities came out 0.4 to 0.6 eV too large, while wide-gap BN's ionisation energy was 1.5 eV too small. Those tests were all without HSE06."}, "notes": ["Here k is in the reciprocal vectors of the layer's cell.", "The layer's values leave out spin–orbit coupling.", "The shortest contact between the crystal's layers is H–H.", "The layer was relaxed with about 14 Å of vacuum between its images, keeping its symmetry, and wasn't tested for distortions or unstable vibrations. Its cell is converged to about 0.3% by its stress, with any steps made between relaxations in fixed cells.", "The space group and the ground state are the bulk crystal's, as are the sizes of the errors in the later notes, though their warnings about the method hold for the layer too.", "The remaining notes are on the crystal's structure and ground state.", "The gap in r²SCAN+rVV10 is typically 20 to 30% too narrow, by our tests."], "caution": "Some of these results are doubtful; see the notes after them.", "structure": {"free_layer": {"layer_group_in_its_standard_setting": "p-1", "cell": {"a": 7.773, "b": 10.505, "gamma": 98.98}, "columns": ["element", "x", "y", "height_Å"], "atoms": [["Na", 0.1794, 0.944, -0.596], ["Na", 0.8206, 0.056, 0.596], ["H", 0.4271, 0.6391, -3.832], ["H", 0.2339, 0.4254, -3.799], ["H", 0.6476, 0.3303, -2.891], ["H", 0.8322, 0.5472, -2.862], ["H", 0.9377, 0.0703, -2.057], ["H", 0.8357, 0.9306, -1.937], ["H", 0.5284, 0.015, -1.544], ["H", 0.4716, 0.985, 1.544], ["H", 0.1643, 0.0694, 1.937], ["H", 0.0623, 0.9297, 2.057], ["H", 0.1678, 0.4528, 2.862], ["H", 0.3523, 0.6697, 2.891], ["H", 0.7661, 0.5746, 3.799], ["H", 0.5729, 0.3609, 3.832], ["C", 0.376, 0.5974, -2.896], ["C", 0.2686, 0.478, -2.882], ["C", 0.6751, 0.3812, -1.954], ["C", 0.7796, 0.5018, -1.946], ["C", 0.5155, 0.8008, -1.906], ["C", 0.4155, 0.6671, -1.734], ["C", 0.0848, 0.3037, -1.693], ["C", 0.2023, 0.4262, -1.686], ["C", 0.505, 0.1907, -0.95], ["C", 0.6094, 0.3227, -0.782], ["C", 0.8215, 0.5634, -0.745], ["C", 0.9473, 0.6819, -0.738], ["C", 0.3554, 0.6147, -0.474], ["C", 0.2465, 0.4916, -0.47], ["C", 0.7535, 0.5084, 0.47], ["C", 0.6446, 0.3853, 0.474], ["C", 0.0527, 0.3181, 0.738], ["C", 0.1785, 0.4366, 0.745], ["C", 0.3906, 0.6773, 0.782], ["C", 0.495, 0.8093, 0.95], ["C", 0.7977, 0.5738, 1.686], ["C", 0.9152, 0.6963, 1.693], ["C", 0.5845, 0.3329, 1.734], ["C", 0.4845, 0.1992, 1.906], ["C", 0.2204, 0.4982, 1.946], ["C", 0.3249, 0.6188, 1.954], ["C", 0.7314, 0.522, 2.882], ["C", 0.624, 0.4026, 2.896], ["O", 0.0406, 0.2387, -2.665], ["O", 0.6612, 0.8127, -2.422], ["O", 0.0261, 0.7319, -1.685], ["O", 0.4331, 0.891, -1.533], ["O", 0.9253, 0.9933, -1.506], ["O", 0.6005, 0.1103, -1.439], ["O", 0.3488, 0.1662, -0.711], ["O", 0.0115, 0.2601, -0.487], ["O", 0.9885, 0.7399, 0.487], ["O", 0.6512, 0.8338, 0.711], ["O", 0.3995, 0.8897, 1.439], ["O", 0.0747, 0.0067, 1.506], ["O", 0.5669, 0.109, 1.533], ["O", 0.9739, 0.2681, 1.685], ["O", 0.3388, 0.1873, 2.422], ["O", 0.9594, 0.7613, 2.665]], "relaxed_in": "r²SCAN+rVV10"}, "bulk_crystal": {"cell": {"a": 7.838, "b": 9.199, "c": 9.199, "alpha": 97.91, "beta": 106.5, "gamma": 111.55}, "sites": [["Na", "2i", 0.2436, 0.0207, 0.0942], ["H", "2i", 0.1028, 0.0754, 0.8061], ["H", "2i", 0.1282, 0.2246, 0.9328], ["H", "2i", 0.1396, 0.6761, 0.1676], ["H", "2i", 0.1647, 0.8883, 0.3841], ["H", "2i", 0.335, 0.2499, 0.6755], ["H", "2i", 0.3668, 0.4597, 0.8961], ["H", "2i", 0.5178, 0.8738, 0.1037], ["C", "2i", 0.2035, 0.4179, 0.1954], ["C", "2i", 0.174, 0.666, 0.2875], ["C", "2i", 0.2067, 0.5346, 0.3207], ["C", "2i", 0.1874, 0.7838, 0.4085], ["C", "2i", 0.2456, 0.5149, 0.4747], ["C", "2i", 0.2714, 0.2604, 0.3801], ["C", "2i", 0.2746, 0.3779, 0.5055], ["C", "2i", 0.2394, 0.7748, 0.5624], ["C", "2i", 0.2627, 0.6365, 0.6001], ["C", "2i", 0.3164, 0.3574, 0.6555], ["C", "2i", 0.3071, 0.6118, 0.7533], ["C", "2i", 0.3334, 0.4752, 0.7784], ["C", "2i", 0.2815, 0.9244, 0.6819], ["C", "2i", 0.3291, 0.7296, 0.8954], ["O", "2i", 0.0603, 0.1073, 0.8912], ["O", "2i", 0.1507, -0.0281, 0.6678], ["O", "2i", 0.1993, 0.7702, 0.9044], ["O", "2i", 0.1854, 0.4284, 0.0626], ["O", "2i", 0.2311, 0.2857, 0.2314], ["O", "2i", 0.3095, 0.1463, 0.3926], ["O", "2i", 0.457, -0.004, 0.7845], ["O", "2i", 0.5012, 0.7809, 1.0075]], "relaxed_in": "r²SCAN+rVV10", "starting_structure": "a measured one from the Crystallography Open Database"}}, "values": {"exfoliation_energy_meV_per_Å2": 16.1, "exfoliation_energy_meV_per_atom": 22, "layer_band_gap_eV": 2.18, "layer_gap_is_direct": null, "layer_least_direct_gap_eV": 2.2, "layer_least_direct_gap_at": "k = (0.5, 0)", "layer_band_gap_hse06_eV": 2.84, "layer_ionisation_energy_eV": 6.16, "layer_electron_affinity_eV": 3.98, "layer_magnetic_order": "none", "layer_thickness_between_outermost_nuclei_Å": 7.66, "layer_strain_when_freed_percent": {"least": -1.9, "greatest": 0.0}, "layer_spacing_in_the_crystal_Å": 6.92, "shortest_contact_between_layers_Å": 2.18}, "ground_state": {"method": "r²SCAN+rVV10", "program": "dft", "energy_above_hull_meV_per_atom": 170, "magnetic_order": "none"}, "notes_on_the_results": {"notes": ["The layer changes its shape when it's freed, with atoms moving by up to 0.7 Å.", "The layer's gap comes out indirect, with its valence top at k = (0.5, −0.5) and its conduction bottom at k = (0.5, 0), but by under 0.1 eV, too little for the method to settle.", "In HSE06, by the DFT code, at the same positions and without spin–orbit coupling, the layer's gap is 2.84 eV, direct or nearly so. The crystal's gap in HSE06 is 2.71 eV.", "The remaining notes are on the crystal's structure and ground state.", "The crystal's relaxation moved far from the starting structure."]}, "run_times": {"this_property": ["r²SCAN+rVV10 single point, 14 runs (60 atoms): from 10 s to 17 s (both of those: 36 k-points) on 16 vCPUs (AMD EPYC), summing to 3.1 min.", "r²SCAN+rVV10 relaxation in a fixed cell, 9 runs (60 atoms): from 35 s (36 k-points, 11 steps) to 1.8 min (9 k-points, cell with vacuum, 26 steps) on 16 vCPUs (AMD EPYC), summing to 10 min.", "r²SCAN+rVV10 single point with band energies, 2 runs (60 atoms, 9 k-points, cell with vacuum): 35 s (bands at 28 k-points) and 44 s (bands at 36 k-points) on 16 vCPUs (AMD EPYC).", "HSE06 single point with band energies, 2 runs (60 atoms, bands at 2 k-points): 39 s (4 k-points, cell with vacuum) and 96 s (3×3×3 k-mesh) on 32 vCPUs (AMD EPYC).", "Together these used 5.2 vCPU-hours."]}}